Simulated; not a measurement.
{"formula": "LaHf2Rh2", "space_group": "I4/mmm", "property": "optical response and colour of a metal", "method": {"name": "r²SCAN", "program": "dft", "known_error": "In our tests on 21 metals, its reflectance near 633 nm missed the measured one by 4 percentage points in the median, but by 19 to 28 in copper, TiN and AuAl₂, and in an earlier test by 38 in VN."}, "notes": ["The spectrum is that of independent particles, without local fields or spin–orbit coupling. The free electrons' damping isn't calculated, but taken as 0.1 eV. The transitions between bands are smeared by 0.1 eV, and their lifetimes, which would smooth peaks and dips, are left out.", "A reflectance is a flat surface's at normal incidence, and the colour is that of its mirror reflection in daylight. They and ε are means over polarisations. The film is free-standing and has that mean ε, and the sunlight is AM1.5G. The sphere is far smaller than the wavelength, and a value for a range is a mean over photon energy.", "r²SCAN misplaces the f levels of La, so the transitions from or to them are unreliable.", "The lowest plasmon is taken as the first energy at which ε₁ rises through zero with an ε₂ under 2, or under 5 if that zero is sharp. The strongest peak of energy loss can lie far higher. Over 8 eV ε₁ often grazes zero, so the plasmon can be many eV wide, and another zero could have counted. Its energy hasn't been tested against measurement."], "structure": {"cell": {"a": 4.511, "c": 10.951}, "sites": [["La", "2a", 0, 0, 0], ["Hf", "4d", 0, 0.5, 0.25], ["Rh", "4e", 0, 0, 0.3774]], "relaxed_in": "r²SCAN", "starting_structure": "a calculated one from the Alexandria database"}, "values": {"unscreened_plasma_energy_of_free_electrons_eV": 3.62, "least_unscreened_plasma_energy_over_polarisations_eV": 2.96, "polarisation_of_plasmon_and_onset": "across c", "lowest_plasmon_eV": 12.8, "interband_onset_eV": null, "reflectance_percent": {"450 nm": 48, "550 nm": 51, "633 nm": 53, "650 nm": 53}, "permittivity_at_633_nm": {"ε1": 0.44, "ε2": 21}, "interband_ε2": {"0.5 eV": 53, "0.75 eV": 30, "1 eV": 27, "1.25 eV": 24, "1.5 eV": 25, "2 eV": 20, "3 eV": 15, "5 eV": 11}, "colour_CIELAB": {"L*": 76, "a*": 1, "b*": 3, "C*": 3}, "sunlight_absorbed_by_an_opaque_piece_percent": 45, "daylight_through_a_10_nm_film_percent": 26, "width_of_hyperbolic_range_eV": 0.0, "absorption_of_a_small_sphere_in_water_um2_per_um3": {"400 to 700 nm": 15, "700 to 1350 nm": 5.6}, "mean_interband_ε2_from_800_to_2500_nm": 29}, "ground_state": {"method": "r²SCAN", "program": "dft", "energy_above_hull_meV_per_atom": 53, "magnetic_order": "none"}, "notes_on_the_results": {"notes": ["The free electrons' plasma energy is 3.62 eV (3.9 across c and 3.0 along c). The plasmon is given for light polarised across c, where the crystal conducts best. That polarisation's ε₁ first rises through zero at 1.19 eV, but with an ε₂ of 22 that is too damped to count as a plasmon. The lowest zero that is sharp, or has little loss, is the plasmon at 12.80 eV.", "For light polarised across c, the ε₂ of the transitions between bands is already over 1 at 0.3 eV, the lowest energy that is looked at, so no onset is given. A clear window, in which it stays under 1 just above the plasmon, is looked for only where the plasmon lies under 5 eV.", "At 633 nm, by axis, ε is 0.96 + 15i across c and −0.60 + 32i along c. Depending on the polarisation, it reflects 48% across c and 61% along c, a contrast of 13 points.", "The absorption of a small sphere of it in water has no strong, clear peak between 0.5 and 5 eV, but rises to 45 μm² per μm³ by 5 eV. The sphere's plasmon needs ε₁ near −3.5 and a small ε₂.", "From 1.95 eV to 3.39 eV, ε₁ is negative for one polarisation and positive for another, and that is the widest of several such stretches. But to count as hyperbolic it has to be larger in size than ε₂ in both, and no such range is 0.05 eV wide. Within that stretch it comes nearest at 2.44 eV, where ε is 5.1 + 15i across c and −6.3 + 15i along c."]}, "run_times": {"this_property": ["r²SCAN single point with independent-particle optics (5 atoms, 512 k-points, 114 bands, k·p interpolation between the k-points): 72 s on 4 vCPUs (AMD EPYC)."]}}